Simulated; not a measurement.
{"material": "amorphous SiO₂/largely crystalline HfO₂ with an oxide layer of 50% Ga and 50% Nb", "family": "dipole layers between amorphous silica and largely crystalline hafnia", "design": {"dopant": "Ga", "codopant": "Nb", "share": 50}, "added_cations_1e14_per_cm2": {"Ga": 3.63, "Nb": 3.63}, "method": "Learned potentials made this structure. NEP89 quenched the two films, and PET-MAD relaxed them, and then, with every mass set to 25 u, melted the middle of the stack at 5000 K, held it at 3200 K for 4.5 ps, cooled it to 1400 K in 9 ps and then to 100 K, and relaxed it. r²SCAN at 500 eV (PAW, Γ point, dipole correction) then relaxed it for up to 12 steps, towards 0.12 eV/Å. Atoms tagged 0 stayed where the potentials put them, and those tagged 2 moved as one body. The undoped stacks' and crystalline oxides' values were calculated beforehand in the DFT code, with the same PAW files. A threshold shift is the vacuum step of a blank, which is the same stack with a layer of HfO₂, less this stack's.", "check_against_measurements": "This method missed its check: for six elements, differences between mean shifts were 0.32 V off, where 0.25 was allowed and predicting no change gives 0.44. That supports a large change's direction, and not its size. The other quantities are unchecked. No measured shift was compared for Ga. No measured shift was compared for Nb.", "limits": "There is no silicon channel, gate metal or fixed charge, and the layer was put at the interface by hand. The potentials have no explicit long-range electrostatics. PET-MAD's energies favour large dipoles more than r²SCAN's do, so it probably exaggerates differences between layers. The slab's free faces can set its gap. The melt's height is fixed by an assumed volume for each oxide, which the added thickness mostly repeats.", "note": "This is one small glass. Its step scatters from glass to glass by 0.6 to 1.2 V, depending on the layer, so only the mean of many is a prediction. A state's shares are as the DFT code divides it among the atoms, and another division would give other shares.", "zero_of_the_shifts": "The blank only adds HfO₂ to HfO₂, which should shift nothing, yet its vacuum step lies 0.26 ± 0.05 V from that of the stack with no layer, for an unknown cause. So the zero of these shifts is unsure by about that much, and those from the blank were mostly more negative than the measured ones. This layer's mean shift is negative from the blank and positive from the stack with no layer, so the calculation doesn't show which way it moves a threshold.", "threshold_shift_of_all_cells_V": {"mean": -0.053, "standard_error": 0.07, "cells": 127, "mean_from_the_stack_with_no_layer": 0.209}, "r2SCAN": {"vacuum_step_hafnia_less_silica_eV": -1.606, "slab_gap_eV": 2.694, "highest_filled_state_shares": {"O": 0.95, "Si": 0.0, "Hf": 0.03, "Nb": 0.0, "Ga": 0.02}, "lowest_empty_state_shares": {"O": 0.31, "Si": 0.0, "Hf": 0.04, "Nb": 0.65, "Ga": 0.0}, "threshold_shift_V": 0.722, "largest_force_left_eV_per_angstrom": 0.859, "dopants": {"Ga": {"effective_coordination_number": 4.04, "oxygen_bond_angstrom": 1.861, "share_of_its_oxygens_on_Si": 0.31, "share_of_its_oxygens_on_Hf": 0.38}, "Nb": {"effective_coordination_number": 4.79, "oxygen_bond_angstrom": 1.935, "share_of_its_oxygens_on_Si": 0.16, "share_of_its_oxygens_on_Hf": 0.58}}, "Si_O_Si_bridges": 44, "oxygens_on_one_Si": 8, "O_O_bonds": 0}, "structure_from_the_learned_potentials": {"cell_angstrom": [10.5, 10.5, 29.0], "elements": "O Si O O O O Si O O O Si O O Si O O Si Si Si O O Si O O O Si Si O Si O O O Si O O Si Si O O Si O Si O Si O O O O Si Si O O Si O O Si O O Si O O O O O O O Si O O O Si O O O Hf O O O O O Hf O O Hf O O Hf O O O Hf O O O Hf O O O Hf O Hf O O O O O O O O O O O Hf O O Hf Hf Hf O O Hf O O Hf Hf Hf Hf Hf Hf Hf O O O Hf Hf Hf O O O O O O Hf O O O O Nb O O Nb O Nb O Ga O Ga O Nb O O Ga O O O O O Ga", "tags": "010010001011001101110100101100110100100110001000000100100001011101101111112212221112112212212112212111222112122222112122222121222111111121111212111111111111111111111111", "positions_angstrom": [[7.891, 5.193, 6.256], [9.267, 1.985, 10.592], [6.822, 0.282, 7.986], [1.609, 0.13, 7.936], [2.344, 1.365, 9.916], [0.536, 1.276, 5.815], [8.693, 3.921, 6.92], [8.406, 7.182, 7.957], [2.298, 9.494, 10.6], [0.491, 7.145, 7.85], [8.891, 4.71, 10.016], [7.891, 1.832, 9.756], [2.058, 3.404, 5.306], [9.74, 7.282, 8.896], [9.702, 6.099, 10.002], [6.957, 8.892, 9.934], [4.563, 2.6, 8.195], [2.414, 8.001, 11.139], [3.667, 3.861, 10.726], [7.407, 4.859, 10.593], [5.439, 8.671, 7.689], [10.119, 8.405, 11.384], [3.94, 5.146, 5.167], [1.858, 6.798, 5.577], [2.936, 4.842, 9.654], [4.308, 0.776, 5.866], [5.994, 5.589, 10.732], [0.943, 7.419, 11.523], [6.03, 9.64, 8.84], [7.02, 7.79, 5.783], [6.348, 9.333, 12.497], [3.853, 0.463, 12.03], [7.302, 1.797, 8.252], [9.934, 8.632, 9.766], [4.41, 7.724, 5.422], [0.564, 7.515, 6.253], [7.052, 8.328, 11.48], [9.622, 7.086, 5.625], [4.414, 2.258, 5.117], [2.596, 3.781, 13.463], [9.153, 1.272, 12.013], [1.221, 1.483, 8.739], [6.127, 2.892, 8.292], [3.434, 6.524, 5.903], [4.901, 4.641, 11.471], [3.928, 3.719, 7.24], [5.436, 10.142, 5.509], [4.317, 1.161, 7.458], [8.194, 6.815, 6.377], [3.628, 3.622, 5.651], [8.135, 2.38, 6.968], [3.383, 7.965, 12.478], [0.884, 2.815, 6.235], [3.536, 6.479, 7.513], [10.31, 1.44, 9.467], [1.424, 10.497, 6.314], [8.848, 4.271, 8.481], [2.868, 0.084, 5.578], [5.616, 8.594, 6.072], [9.63, 3.556, 10.857], [0.703, 9.109, 5.996], [6.218, 6.934, 11.575], [2.686, 3.379, 11.897], [4.718, 10.257, 9.658], [10.112, 3.799, 6.147], [4.266, 2.702, 9.78], [3.743, 6.116, 9.043], [1.507, 2.741, 7.752], [5.344, 5.916, 9.274], [8.612, 8.003, 11.865], [3.362, 0.219, 10.5], [3.209, 7.304, 9.951], [3.263, 1.13, 15.75], [2.343, 8.865, 19.72], [10.106, 0.683, 22.353], [8.358, 10.067, 22.066], [10.144, 6.49, 20.278], [6.606, 9.745, 23.878], [8.357, 7.343, 21.874], [8.354, 2.093, 21.867], [9.973, 4.687, 17.569], [2.691, 3.435, 16.591], [9.099, 1.908, 14.683], [4.855, 8.597, 23.455], [5.876, 6.831, 17.751], [10.105, 0.881, 20.245], [1.355, 8.599, 23.459], [1.354, 4.82, 22.069], [4.13, 9.314, 14.601], [4.855, 10.068, 22.064], [8.355, 3.344, 23.453], [10.172, 2.814, 16.796], [8.356, 4.818, 22.067], [7.893, 3.982, 16.716], [8.379, 7.258, 19.741], [3.106, 2.052, 23.823], [3.11, 7.303, 23.831], [4.844, 1.222, 18.221], [6.605, 5.932, 22.358], [3.144, 1.001, 20.288], [8.443, 1.998, 19.762], [4.916, 9.029, 19.04], [4.853, 4.82, 22.068], [6.602, 7.304, 23.826], [6.604, 2.052, 23.821], [2.927, 3.279, 19.435], [9.993, 3.298, 19.369], [4.852, 7.344, 21.871], [8.448, 5.808, 18.335], [4.853, 2.093, 21.867], [10.102, 2.051, 23.826], [1.355, 10.068, 22.066], [3.105, 0.683, 22.352], [1.352, 7.346, 21.876], [1.616, 1.087, 18.042], [6.58, 4.926, 18.105], [8.357, 8.596, 23.457], [3.199, 4.746, 18.052], [3.104, 9.745, 23.879], [1.352, 2.096, 21.869], [4.854, 3.344, 23.453], [10.107, 9.743, 23.882], [10.103, 7.301, 23.835], [6.496, 10.193, 18.374], [10.105, 5.934, 22.361], [1.197, 2.142, 19.727], [1.354, 3.346, 23.455], [6.607, 0.681, 22.351], [3.104, 5.934, 22.36], [1.312, 2.03, 15.954], [5.079, 4.065, 16.9], [3.137, 9.185, 16.916], [6.632, 6.323, 20.204], [3.128, 10.272, 18.659], [1.404, 7.151, 19.505], [4.877, 2.515, 19.788], [6.604, 4.492, 23.881], [4.881, 4.758, 19.262], [6.617, 0.89, 20.194], [4.454, 6.8, 15.216], [1.696, 7.981, 14.934], [10.104, 4.492, 23.883], [4.745, 7.053, 19.647], [3.103, 4.492, 23.882], [6.874, 3.313, 19.376], [8.037, 1.145, 17.815], [3.045, 6.137, 20.279], [9.799, 0.294, 13.588], [3.433, 6.828, 17.926], [6.309, 1.929, 15.622], [4.476, 2.572, 15.792], [7.885, 9.004, 19.09], [4.696, 8.005, 16.585], [10.338, 5.734, 15.964], [3.034, 6.969, 14.019], [1.459, 2.898, 14.186], [4.623, 9.556, 12.882], [6.076, 9.281, 16.62], [8.116, 2.214, 16.177], [0.891, 0.227, 14.976], [4.075, 3.324, 14.169], [2.484, 9.772, 15.217], [8.633, 9.766, 14.282], [0.104, 9.643, 12.296], [1.253, 5.257, 18.35], [2.409, 5.344, 13.666], [0.415, 7.884, 17.89], [0.638, 7.289, 16.231]]}, "structure_after_r2SCAN": {"cell_angstrom": [10.5, 10.5, 29.0], "elements": "O Si O O O O Si O O O Si O O Si O O Si Si Si O O Si O O O Si Si O Si O O O Si O O Si Si O O Si O Si O Si O O O O Si Si O O Si O O Si O O Si O O O O O O O Si O O O Si O O O Hf O O O O O Hf O O Hf O O Hf O O O Hf O O O Hf O O O Hf O Hf O O O O O O O O O O O Hf O O Hf Hf Hf O O Hf O O Hf Hf Hf Hf Hf Hf Hf O O O Hf Hf Hf O O O O O O Hf O O O O Nb O O Nb O Nb O Ga O Ga O Nb O O Ga O O O O O Ga", "tags": "010010001011001101110100101100110100100110001000000100100001011101101111112212221112112212212112212111222112122222112122222121222111111121111212111111111111111111111111", "positions_angstrom": [[7.891, 5.193, 6.256], [9.261, 1.981, 10.601], [6.822, 0.282, 7.986], [1.609, 0.13, 7.936], [2.352, 1.449, 9.896], [0.536, 1.276, 5.815], [8.693, 3.921, 6.92], [8.406, 7.182, 7.957], [2.325, 9.59, 10.505], [0.491, 7.145, 7.85], [8.908, 4.708, 10.016], [7.895, 1.832, 9.754], [2.058, 3.404, 5.306], [9.74, 7.282, 8.896], [9.704, 6.115, 10.021], [6.964, 8.911, 9.939], [4.563, 2.6, 8.195], [2.471, 8.133, 11.111], [3.686, 3.932, 10.695], [7.43, 4.85, 10.608], [5.439, 8.671, 7.689], [10.146, 8.517, 11.339], [3.94, 5.146, 5.167], [1.858, 6.798, 5.577], [2.987, 4.893, 9.592], [4.308, 0.776, 5.866], [6.042, 5.629, 10.728], [0.99, 7.571, 11.495], [6.03, 9.64, 8.84], [7.02, 7.79, 5.783], [6.378, 9.388, 12.523], [3.87, 0.622, 11.961], [7.302, 1.797, 8.252], [9.931, 8.666, 9.722], [4.41, 7.724, 5.422], [0.564, 7.515, 6.253], [7.075, 8.379, 11.49], [9.622, 7.086, 5.625], [4.414, 2.258, 5.117], [2.428, 4.221, 13.347], [9.099, 1.294, 12.044], [1.221, 1.483, 8.739], [6.127, 2.892, 8.292], [3.434, 6.524, 5.903], [4.923, 4.698, 11.444], [3.928, 3.719, 7.24], [5.436, 10.142, 5.509], [4.317, 1.161, 7.458], [8.194, 6.815, 6.377], [3.628, 3.622, 5.651], [8.135, 2.38, 6.968], [3.399, 8.201, 12.474], [0.884, 2.815, 6.235], [3.536, 6.479, 7.513], [10.32, 1.406, 9.504], [1.424, 10.497, 6.314], [8.848, 4.271, 8.481], [2.868, 0.084, 5.578], [5.616, 8.594, 6.072], [9.653, 3.55, 10.849], [0.703, 9.109, 5.996], [6.291, 6.963, 11.591], [2.626, 3.598, 11.856], [4.741, 10.289, 9.652], [10.112, 3.799, 6.147], [4.28, 2.735, 9.791], [3.805, 6.172, 9.037], [1.507, 2.741, 7.752], [5.408, 5.986, 9.27], [8.652, 8.127, 11.871], [3.388, 0.319, 10.45], [3.285, 7.332, 10.007], [2.973, 1.707, 15.666], [1.715, 9.733, 19.395], [9.735, 1.556, 22.179], [7.987, 10.94, 21.892], [9.796, 7.313, 20.071], [6.235, 10.618, 23.704], [7.986, 8.216, 21.7], [7.983, 2.966, 21.692], [9.552, 5.519, 17.161], [2.347, 4.039, 16.476], [8.758, 1.768, 14.735], [4.484, 9.47, 23.281], [5.577, 7.595, 17.646], [9.733, 1.74, 20.089], [0.984, 9.472, 23.284], [0.984, 5.693, 21.894], [4.055, 9.83, 14.543], [4.484, 10.94, 21.889], [7.984, 4.217, 23.278], [9.816, 3.602, 16.377], [7.985, 5.691, 21.892], [7.552, 4.634, 16.555], [8.006, 8.012, 19.541], [2.736, 2.925, 23.648], [2.739, 8.176, 23.657], [4.503, 2.103, 17.978], [6.234, 6.805, 22.183], [2.815, 1.801, 20.084], [8.081, 2.848, 19.602], [4.5, 9.82, 18.947], [4.482, 5.692, 21.893], [6.231, 8.177, 23.652], [6.234, 2.925, 23.646], [2.539, 4.108, 19.261], [9.634, 4.067, 19.036], [4.481, 8.217, 21.697], [8.09, 6.564, 18.119], [4.482, 2.966, 21.692], [9.731, 2.924, 23.651], [0.984, 10.941, 21.891], [2.734, 1.556, 22.177], [0.981, 8.219, 21.702], [1.188, 1.865, 17.885], [6.244, 5.659, 17.882], [7.986, 9.469, 23.283], [2.84, 5.497, 17.816], [2.733, 10.618, 23.704], [0.981, 2.968, 21.694], [4.483, 4.217, 23.278], [9.736, 10.616, 23.708], [9.732, 8.174, 23.66], [6.115, 10.925, 18.285], [9.734, 6.807, 22.186], [0.818, 2.971, 19.539], [0.983, 4.219, 23.28], [6.236, 1.554, 22.176], [2.733, 6.807, 22.185], [1.031, 2.648, 15.808], [4.721, 4.779, 16.737], [2.851, 9.881, 16.771], [6.284, 7.094, 20.065], [2.716, 11.05, 18.467], [0.992, 7.918, 19.135], [4.499, 3.341, 19.606], [6.234, 5.365, 23.706], [4.507, 5.541, 19.057], [6.224, 1.729, 20.024], [4.16, 7.326, 15.226], [1.488, 8.59, 14.74], [9.734, 5.364, 23.708], [4.391, 7.792, 19.489], [2.732, 5.365, 23.708], [6.511, 4.139, 19.232], [7.719, 1.892, 17.724], [2.633, 6.996, 20.095], [9.757, 0.309, 13.64], [3.112, 7.594, 17.783], [6.063, 2.586, 15.561], [4.239, 3.133, 15.823], [7.541, 9.789, 18.949], [4.401, 8.699, 16.454], [9.764, 6.584, 15.581], [2.739, 7.383, 14.036], [1.206, 3.432, 14.033], [4.639, 9.729, 12.819], [5.775, 10.03, 16.559], [7.904, 2.792, 16.05], [0.794, 0.785, 14.745], [3.839, 3.847, 14.177], [2.38, 10.355, 15.021], [9.135, 9.429, 14.61], [0.056, 9.793, 12.252], [0.883, 6.017, 18.012], [2.218, 5.794, 13.43], [-0.099, 8.56, 17.515], [-0.148, 8.286, 15.698]]}, "run_times": ["melt and quench of 2 cells with the learned potential PET-MAD, 64 runs (168 atoms): 3,096 to 5,842 s each on 4 vCPUs (AMD EPYC, Intel Xeon).", "r²SCAN relaxation, 127 runs (168 atoms): 116 to 860 s each on 16 vCPUs (AMD EPYC, Intel Xeon).", "HSE06 single point, 4 runs (168 atoms): 423 to 811 s each on 16 vCPUs (AMD EPYC, Intel Xeon)."]}